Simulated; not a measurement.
{"formula": "MnFeN2", "space_group": "I-42d", "property": "relaxed structure and formation energy", "method": {"name": "r²SCAN", "program": "dft", "known_error": "On magnetic metals in our tests, it missed measured formation enthalpies by 0.08 eV per atom and volumes by 2% on average. Its competing phases and elements may have used any of our builds. Put on one zero, their energies agreed within 0.13 meV per atom in nine of ten, but about one magnetic run in fifty ended in another state."}, "notes": ["A learned potential took the relaxation's first steps, and DFT finished it. No distortion of lower symmetry was looked for, except any that an order of spins or orbitals brings, so the crystal may be unstable against one.", "The hull is built from a list of measured and predicted phases of these elements, in the same method. Most of those were relaxed by a learned potential and then loosely by DFT, which in a few left the potential's cell as it was.", "In our tests the cohesive energies of 22 transition metals missed by 0.4 eV per atom on average, and a compound carries its elements' errors in proportion.", "The states at the Fermi level are averaged over about 0.1 eV.", "r²SCAN can give a metal moments that are too large, or that the real one lacks, and can choose the wrong order."], "values": {"formation_energy_eV_per_atom": -0.326, "energy_above_hull_meV_per_atom": 43, "cohesive_energy_eV_per_atom": 4.69, "band_gap_eV": 0.0, "states_at_fermi_level_per_eV_per_atom": 0.34, "unenhanced_sommerfeld_coefficient_mJ_per_K2_per_mol_of_atoms": 0.81, "density_g_per_cm3": 5.35, "volume_Å3_per_atom": 10.78, "magnetic_order": "ferrimagnetic", "kind_of_order_is_decided_in_this_method": true, "net_moment_μB_per_formula_unit": 1.0, "dimensions_of_bonding": 3, "is_polar": false, "nearest_neighbours_Å": {"Mn–N": 1.88, "Fe–N": 1.95}, "neighbours": {"Mn": "4 N at 1.88 Å [MnN₄ tetrahedron]", "Fe": "4 N at 1.95 Å [FeN₄ tetrahedron]", "N": "2 Mn at 1.88 Å and 2 Fe at 1.95 Å"}, "shortest_distances_of_other_pairs_Å": {"Mn–Mn": 3.12, "Mn–Fe": 3.12, "Fe–Fe": 3.12}, "lowest_mixture_of_other_formulas": [{"formula": "FeN", "space_group": "F-43m", "share_of_atoms": 0.5, "formation_energy_eV_per_atom": -0.15, "structure_is_from": "the Materials Project"}, {"formula": "MnN", "space_group": "Fm-3m", "share_of_atoms": 0.5, "formation_energy_eV_per_atom": -0.587, "structure_is_from": "the Materials Project"}], "energy_above_that_mixture_meV_per_atom": 43}, "structure": {"cell": {"a": 4.429, "c": 8.789}, "sites": [["Mn", "4a", 0, 0, 0], ["Fe", "4b", 0, 0, 0.5], ["N", "8d", 0.2349, 0.25, 0.125]], "relaxed_in": "r²SCAN", "before_relaxation": {"source": "a calculated one from the Alexandria database", "space_group": "I-42d", "cell": {"a": 4.267, "c": 8.518}, "sites": [["Mn", "4a", 0, 0, 0], ["Fe", "4b", 0, 0, 0.5], ["N", "8d", 0.2512, 0.25, 0.125]]}}, "notes_on_the_results": {"notes": ["Through its 4 N, Mn shares corners with 4 Mn (Mn–N–Mn 113°) and 8 Fe. Through its 4 N, Fe shares corners with 8 Mn and 4 Fe (Fe–N–Fe 106°).", "The formation energy is relative to antiferromagnetic δ-Mn (lower in r²SCAN than its usual form), ferromagnetic bcc Fe and N₂ molecules.", "Another structure of this formula, one built by analogy with a form of CoMnN₂, in space group R3m, lies 31 meV per atom above the crystal."]}, "run_times": {"relaxation_and_ground_state": ["The learned potential PET-OMat, first guess at the structure, which DFT may not use (8 atoms): 7 s on 4 vCPUs (AMD EPYC).", "r²SCAN single point (8 atoms, 128 k-points, spin-polarised): 1.9 min on 4 vCPUs (Intel Xeon).", "r²SCAN relaxation, 3 runs (spin-polarised): from 18 s (8 atoms, 600 k-points, 9 steps) to 32 s (16 atoms, 240 k-points, 6 steps) on 16 vCPUs (AMD EPYC), summing to 79 s.", "r²SCAN single point, 12 runs (8 atoms): from 9 s (600 k-points, light settings) to 24 s (1,024 k-points, spin-polarised) on 4 vCPUs (AMD EPYC), summing to 3.3 min.", "r²SCAN single point, 10 runs (16 atoms, spin-polarised): from 9 s (216 k-points, light settings) to 28 s (512 k-points) on 16 vCPUs (AMD EPYC), summing to 2.4 min.", "r²SCAN single point with band energies (8 atoms, 1,024 k-points, bands at 307 k-points, spin-polarised): 19 s on 16 vCPUs (AMD EPYC).", "r²SCAN single point with band energies (8 atoms, 1,024 k-points, bands at 17 k-points, spin-polarised): 26 s on 4 vCPUs (AMD EPYC).", "Together these used 87 vCPU-minutes."]}}